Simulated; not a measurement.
{"formula": "Ca2NiIrSb2", "space_group": "Ibam", "property": "Mössbauer parameters", "of": {"nucleus": "193Ir"}, "method": {"name": "r²SCAN", "program": "dft", "known_error": "These runs use the DFT code's usual PAW data, as the ground state did."}, "notes": ["The hyperfine field rests on the calculated magnetic order, leaves out its orbital and dipolar parts, which can be as large, and isn't given as a value. It has hardly been tested at this nucleus, and may be several times off.", "Spin–orbit coupling is left out, which can move the gradients at and beside Ir and Sb. In our tests it moved some heavy elements' by next to nothing, and Bi's in Bi₂Se₃ by over half.", "The gradients are those of the magnetic state, whose order, uneven filling of the orbitals or slight distortion can give a site a gradient or an asymmetry that the structure's symmetry forbids.", "The remaining notes are on the crystal's structure and ground state.", "r²SCAN can give a metal moments that are too large, or that the real one lacks, and can choose the wrong order."], "caution": "The crystal's structure or ground state is in some doubt; see the notes after the results.", "structure": {"cell": {"a": 6.152, "b": 14.169, "c": 6.146}, "sites": [["Ca", "8j", 0.2371, 0.3448, 0], ["Ni", "4a", 0, 0, 0.25], ["Ir", "4b", 0.5, 0, 0.25], ["Sb", "8j", 0.2331, 0.1066, 0]], "relaxed_in": "r²SCAN", "starting_structure": "a calculated one from the Alexandria database"}, "values": {"sites": {"Ir": {"isomer_shift_mm_per_s": -1.08, "quadrupole_splitting_mm_per_s": -1.42, "Vzz_1e21_V_per_m2": -9.16, "asymmetry": 0.23, "Vzz_axis": "along b", "contact_hyperfine_field_T": null}}}, "ground_state": {"method": "r²SCAN", "program": "dft", "energy_above_hull_meV_per_atom": 95, "magnetic_order": "antiferromagnetic", "kind_of_order_is_decided_in_this_method": false}, "notes_on_the_results": {"notes": ["The parameters are for atoms at rest. Velocities are for the γ ray of 73 keV. The splitting has the sign of eQVzz, for the ground level's tabulated quadrupole moment Q of +751 mb (Stone, IAEA, INDC(NDS)-0833, 2021).", "At Ir the calculation gives a contact hyperfine field of size 6.4 T.", "By Löwdin's projections in the DFT code, Ir's d orbitals hold 8.23 electrons, and dxy + dx²−y² − (dxz + dyz)/2 − dz² is −0.12, with z along the axis of Vzz. These counts move charge from anions to cations, so they compare only between sites with like neighbours, and to about 0.03 electron. A positive imbalance makes Vzz more positive, but uneven p orbitals, which aren't counted, often outweigh it.", "The isomer shift is against Ir metal, from the density at the nucleus by a straight line that is fitted to the measured shifts of 7 sites. So few sites make the known error itself unsure, and five of them are complex ions, which we calculated in salts of our own choice.", "The remaining notes are on the crystal's structure and ground state.", "The magnetic order is undecided, since the lowest states are too close to rank with confidence."]}, "run_times": {"this_property": ["r²SCAN single point with electric field gradients (24 atoms, 384 k-points, spin-polarised): 5.5 min on 16 vCPUs (Intel Xeon).", "r²SCAN single point with electric field gradients on a coarser k-mesh as a check (24 atoms, 168 k-points, spin-polarised): 3.1 min on 16 vCPUs (Intel Xeon).", "r²SCAN single point (24 atoms, 160 k-points, spin-polarised): 3.8 min on 16 vCPUs (Intel Xeon).", "Together these used 3.3 vCPU-hours."]}}